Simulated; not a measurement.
{"material": "amorphous SiO₂/largely crystalline HfO₂ with an oxide layer of Ag", "family": "dipole layers between amorphous silica and largely crystalline hafnia", "design": {"dopant": "Ag", "codopant": null, "share": 50}, "added_cations_1e14_per_cm2": {"Ag": 7.26}, "method": "Learned potentials made this structure. NEP89 quenched the two films, and PET-MAD relaxed them, and then, with every mass set to 25 u, melted the middle of the stack at 5000 K, held it at 3200 K for 4.5 ps, cooled it to 1400 K in 9 ps and then to 100 K, and relaxed it. r²SCAN at 500 eV (PAW, Γ point, dipole correction) then relaxed it for up to 12 steps, towards 0.12 eV/Å. Atoms tagged 0 stayed where the potentials put them, and those tagged 2 moved as one body. The undoped stacks' and crystalline oxides' values were calculated beforehand in the DFT code, with the same PAW files. A threshold shift is the vacuum step of a blank, which is the same stack with a layer of HfO₂, less this stack's.", "check_against_measurements": "This method missed its check: for six elements, differences between mean shifts were 0.32 V off, where 0.25 was allowed and predicting no change gives 0.44. That supports a large change's direction, and not its size. The other quantities are unchecked. No measured shift was compared for Ag.", "limits": "There is no silicon channel, gate metal or fixed charge, and the layer was put at the interface by hand. The potentials have no explicit long-range electrostatics. PET-MAD's energies favour large dipoles more than r²SCAN's do, so it probably exaggerates differences between layers. The slab's free faces can set its gap. The melt's height is fixed by an assumed volume for each oxide, which the added thickness mostly repeats.", "note": "This is one small glass. Its step scatters from glass to glass by 0.6 to 1.2 V, depending on the layer, so only the mean of many is a prediction. A state's shares are as the DFT code divides it among the atoms, and another division would give other shares.", "zero_of_the_shifts": "The blank only adds HfO₂ to HfO₂, which should shift nothing, yet its vacuum step lies 0.26 ± 0.05 V from that of the stack with no layer, for an unknown cause. So the zero of these shifts is unsure by about that much, and those from the blank were mostly more negative than the measured ones.", "threshold_shift_of_all_cells_V": {"mean": -0.943, "standard_error": 0.082, "cells": 121, "mean_from_the_stack_with_no_layer": -0.669}, "left_out_of_the_mean_because": "the gap was under 0.2 eV", "r2SCAN": {"vacuum_step_hafnia_less_silica_eV": -1.261, "slab_gap_eV": 0.108, "highest_filled_state_shares": {"O": 0.34, "Si": 0.02, "Hf": 0.0, "Ag": 0.63}, "lowest_empty_state_shares": {"O": 0.29, "Si": 0.02, "Hf": 0.0, "Ag": 0.69}, "threshold_shift_V": -0.645, "largest_force_left_eV_per_angstrom": 0.084, "dopants": {"Ag": {"effective_coordination_number": 2.6, "oxygen_bond_angstrom": 2.274, "share_of_its_oxygens_on_Si": 0.68, "share_of_its_oxygens_on_Hf": 0.47}}, "Si_O_Si_bridges": 41, "oxygens_on_one_Si": 14, "O_O_bonds": 0}, "structure_from_the_learned_potentials": {"cell_angstrom": [10.5, 10.5, 29.0], "elements": "O O O O O Si O Si O O O O Si O Si O Si O Si O O O O Si O Si Si Si O Si O O O Si O Si Si O Si Si O O Si O O Si O Si O O O O O O O Si Si O O O O Si O O O O O O Si O O Si O Hf O O O O Hf Hf O O Hf O O Hf O O Hf O Hf O O O O O Hf O Hf O O O O O O O Hf O O O Hf Hf Hf O O Hf O Hf Hf O O O Hf Hf Hf O O O O O O Hf Hf Hf O O Hf O O O O O O Hf O Ag Ag Ag Ag Ag Ag O O Ag O Ag", "tags": "000101110101011001100000000101101110000000101101110011000101111110111101122221211211221121212222121122221221211221121212221111222112111211111212111111111111", "positions_angstrom": [[1.98, 3.914, 8.192], [7.871, 2.614, 8.309], [5.545, 5.747, 6.814], [5.172, 7.978, 10.656], [4.013, 0.08, 6.233], [3.308, 1.714, 14.53], [2.528, 7.077, 11.748], [1.866, 4.216, 13.13], [9.98, 6.447, 5.432], [0.306, 4.126, 12.718], [4.756, 4.007, 8.581], [5.657, 1.453, 10.341], [0.583, 4.335, 8.921], [7.078, 9.644, 10.187], [3.56, 7.772, 10.615], [0.914, 9.46, 9.171], [7.845, 2.907, 6.694], [2.275, 2.846, 13.886], [2.099, 10.414, 9.781], [8.814, 4.104, 6.173], [8.344, 1.584, 5.859], [6.611, 7.559, 8.491], [1.002, 4.284, 5.778], [5.262, 9.753, 6.85], [1.362, 9.98, 6.657], [8.335, 0.04, 6.381], [10.143, 5.045, 6.272], [10.344, 6.743, 17.067], [5.351, 8.254, 6.226], [6.681, 4.436, 13.326], [0.746, 5.907, 16.038], [2.798, 0.661, 8.485], [9.505, 6.307, 11.909], [6.905, 0.685, 10.824], [4.419, 1.218, 13.462], [9.176, 7.733, 6.07], [5.084, 4.227, 7.012], [10.095, 8.07, 7.367], [2.203, 3.553, 6.604], [0.196, 9.522, 7.722], [6.27, 3.27, 6.444], [4.989, 9.603, 8.436], [6.051, 1.402, 13.568], [9.394, 0.018, 7.636], [8.383, 1.385, 10.536], [2.387, 5.683, 10.804], [2.123, 1.965, 6.298], [2.194, 6.37, 15.424], [6.86, 0.397, 12.504], [6.35, 2.872, 12.996], [6.756, 10.362, 6.721], [8.835, 9.25, 5.452], [3.336, 6.41, 9.67], [2.214, 7.968, 15.192], [10.26, 2.956, 9.094], [2.582, 0.539, 6.886], [6.294, 7.138, 6.943], [3.06, 9.252, 10.39], [7.734, 7.048, 6.262], [6.257, 5.449, 12.148], [8.746, 3.952, 10.831], [9.347, 4.736, 12.193], [8.326, 4.454, 13.431], [2.276, 5.458, 14.084], [1.754, 0.984, 10.893], [10.331, 5.324, 7.874], [2.784, 4.432, 11.771], [0.967, 5.247, 10.196], [8.756, 2.734, 9.707], [5.912, 4.76, 14.712], [3.7, 4.014, 6.195], [5.972, 8.738, 9.428], [2.278, 0.488, 14.834], [1.733, 7.3, 22.041], [5.23, 0.617, 23.568], [10.482, 0.93, 21.742], [5.229, 3.424, 23.506], [1.541, 2.219, 19.959], [8.734, 2.05, 22.036], [2.309, 9.58, 16.425], [8.791, 6.762, 16.683], [1.73, 0.617, 23.563], [5.066, 4.584, 16.48], [3.348, 5.945, 16.502], [5.234, 8.677, 23.514], [5.234, 7.301, 22.045], [6.462, 1.1, 15.104], [5.352, 10.011, 19.994], [3.484, 9.966, 23.14], [3.656, 1.163, 18.509], [10.484, 9.968, 23.138], [1.394, 10.04, 19.678], [3.482, 0.931, 21.748], [8.733, 5.864, 23.566], [5.228, 5.863, 23.568], [6.987, 8.709, 21.563], [0.094, 8.4, 19.443], [10.482, 6.183, 21.746], [3.488, 9.851, 19.579], [6.17, 3.111, 17.357], [1.731, 5.864, 23.561], [3.482, 6.184, 21.746], [1.729, 3.424, 23.501], [6.982, 6.185, 21.753], [1.974, 4.732, 19.465], [3.476, 3.454, 21.551], [10.48, 4.713, 23.13], [6.94, 8.423, 18.118], [10.482, 8.704, 21.56], [8.127, 4.639, 19.075], [0.172, 1.039, 18.895], [3.478, 4.714, 23.132], [5.231, 2.049, 22.039], [8.908, 2.159, 19.905], [4.287, 10.112, 16.342], [6.984, 9.967, 23.144], [4.888, 7.01, 19.879], [1.731, 2.049, 22.032], [7.116, 2.873, 19.212], [1.736, 8.675, 23.51], [8.731, 3.425, 23.504], [10.477, 3.455, 21.547], [3.341, 6.426, 18.903], [5.472, 1.152, 16.868], [7.245, 9.651, 19.524], [6.921, 0.885, 18.328], [6.98, 3.458, 21.553], [6.983, 0.935, 21.754], [8.734, 8.676, 23.518], [0.483, 8.22, 17.384], [4.185, 4.527, 18.414], [6.981, 4.714, 23.137], [7.704, 6.512, 18.312], [3.401, 3.032, 19.432], [8.672, 7.621, 19.912], [8.737, 0.618, 23.565], [0.031, 4.209, 19.454], [6.087, 6.052, 17.245], [4.031, 2.459, 15.816], [5.293, 2.52, 20.014], [0.964, 0.418, 17.177], [3.491, 8.707, 21.558], [1.8, 7.362, 19.973], [8.734, 7.303, 22.046], [9.32, 10.056, 19.201], [3.736, 2.476, 10.017], [1.048, 2.598, 16.064], [0.335, 8.015, 12.388], [8.914, 9.832, 12.719], [5.267, 8.124, 16.616], [7.568, 7.359, 11.931], [0.008, 2.981, 17.962], [10.323, 6.092, 18.581], [1.215, 0.113, 12.807], [3.205, 8.509, 18.087], [5.706, 4.664, 10.295]]}, "structure_after_r2SCAN": {"cell_angstrom": [10.5, 10.5, 29.0], "elements": "O O O O O Si O Si O O O O Si O Si O Si O Si O O O O Si O Si Si Si O Si O O O Si O Si Si O Si Si O O Si O O Si O Si O O O O O O O Si Si O O O O Si O O O O O O Si O O Si O Hf O O O O Hf Hf O O Hf O O Hf O O Hf O Hf O O O O O Hf O Hf O O O O O O O Hf O O O Hf Hf Hf O O Hf O Hf Hf O O O Hf Hf Hf O O O O O O Hf Hf Hf O O Hf O O O O O O Hf O Ag Ag Ag Ag Ag Ag O O Ag O Ag", "tags": "000101110101011001100000000101101110000000101101110011000101111110111101122221211211221121212222121122221221211221121212221111222112111211111212111111111111", "positions_angstrom": [[1.98, 3.914, 8.192], [7.871, 2.614, 8.309], [5.545, 5.747, 6.814], [5.189, 8.022, 10.664], [4.013, 0.08, 6.233], [3.251, 1.514, 14.28], [2.612, 7.034, 11.722], [1.916, 4.054, 12.873], [9.98, 6.447, 5.432], [0.329, 4.047, 12.566], [4.756, 4.007, 8.581], [5.69, 1.373, 10.314], [0.583, 4.335, 8.921], [7.167, 9.615, 10.105], [3.574, 7.812, 10.597], [0.914, 9.46, 9.171], [7.845, 2.907, 6.694], [2.299, 2.63, 13.515], [2.084, 10.413, 9.763], [8.814, 4.104, 6.173], [8.344, 1.584, 5.859], [6.611, 7.559, 8.491], [1.002, 4.284, 5.778], [5.262, 9.753, 6.85], [1.362, 9.98, 6.657], [8.335, 0.04, 6.381], [10.143, 5.045, 6.272], [10.179, 6.477, 16.668], [5.351, 8.254, 6.226], [6.705, 4.256, 13.251], [0.67, 5.647, 15.706], [2.798, 0.661, 8.485], [9.52, 6.301, 12.027], [6.962, 0.636, 10.775], [4.409, 1.004, 13.264], [9.176, 7.733, 6.07], [5.084, 4.227, 7.012], [10.095, 8.07, 7.367], [2.203, 3.553, 6.604], [0.196, 9.522, 7.722], [6.27, 3.27, 6.444], [4.989, 9.603, 8.436], [6.035, 1.206, 13.466], [9.394, 0.018, 7.636], [8.415, 1.395, 10.537], [2.417, 5.719, 10.682], [2.123, 1.965, 6.298], [2.117, 6.178, 15.158], [6.927, 0.238, 12.428], [6.398, 2.684, 12.936], [6.756, 10.362, 6.721], [8.835, 9.25, 5.452], [3.312, 6.529, 9.557], [1.975, 7.767, 14.799], [10.26, 2.956, 9.094], [2.582, 0.539, 6.886], [6.294, 7.138, 6.943], [3.05, 9.302, 10.444], [7.734, 7.048, 6.262], [6.308, 5.31, 12.102], [8.74, 4.001, 10.779], [9.356, 4.696, 12.17], [8.351, 4.315, 13.391], [2.381, 5.231, 13.878], [1.599, 0.997, 10.814], [10.331, 5.324, 7.874], [2.811, 4.368, 11.52], [0.949, 5.326, 10.148], [8.757, 2.746, 9.693], [5.867, 4.578, 14.58], [3.7, 4.014, 6.195], [5.992, 8.746, 9.411], [2.14, 0.331, 14.568], [1.467, 6.989, 21.713], [4.965, 0.306, 23.241], [10.217, 0.619, 21.414], [4.964, 3.113, 23.178], [1.265, 1.926, 19.626], [8.468, 1.739, 21.708], [2.09, 9.353, 16.168], [8.645, 6.496, 16.215], [1.465, 0.306, 23.236], [4.912, 4.31, 16.275], [3.263, 5.883, 16.268], [4.968, 8.366, 23.187], [4.968, 6.99, 21.717], [6.351, 0.852, 15.001], [5.119, 9.685, 19.6], [3.218, 9.655, 22.812], [3.394, 0.849, 18.192], [10.219, 9.657, 22.81], [1.137, 9.768, 19.326], [3.216, 0.62, 21.42], [8.467, 5.554, 23.238], [4.962, 5.552, 23.24], [6.721, 8.398, 21.235], [-0.14, 8.132, 19.111], [10.217, 5.872, 21.418], [3.242, 9.508, 19.312], [5.978, 2.832, 17.139], [1.465, 5.553, 23.234], [3.216, 5.873, 21.418], [1.463, 3.113, 23.173], [6.716, 5.874, 21.425], [1.677, 4.452, 19.14], [3.21, 3.143, 21.223], [10.214, 4.402, 22.803], [6.812, 8.082, 17.772], [10.216, 8.393, 21.232], [8.011, 4.327, 18.822], [-0.088, 0.756, 18.549], [3.213, 4.403, 22.804], [4.966, 1.739, 21.711], [8.706, 1.87, 19.58], [4.065, 9.887, 16.002], [6.718, 9.656, 22.816], [4.567, 6.766, 19.554], [1.466, 1.738, 21.705], [6.886, 2.589, 18.963], [1.47, 8.364, 23.182], [8.466, 3.115, 23.177], [10.212, 3.144, 21.22], [3.06, 6.131, 18.581], [5.239, 0.871, 16.708], [7.029, 9.298, 19.205], [6.715, 0.6, 18.107], [6.715, 3.147, 21.225], [6.717, 0.624, 21.427], [8.468, 8.365, 23.19], [0.312, 7.943, 17.03], [3.869, 4.227, 18.081], [6.715, 4.404, 22.809], [7.662, 6.197, 17.945], [3.115, 2.734, 19.113], [8.452, 7.318, 19.594], [8.472, 0.307, 23.238], [-0.274, 3.887, 19.127], [5.969, 5.661, 17.131], [3.889, 2.251, 15.592], [5.014, 2.226, 19.686], [0.698, 0.144, 16.809], [3.226, 8.397, 21.231], [1.543, 7.094, 19.638], [8.468, 6.992, 21.718], [9.074, 9.76, 18.846], [3.793, 2.415, 9.92], [0.685, 2.28, 15.636], [0.45, 7.708, 12.923], [8.976, 9.677, 12.585], [5.123, 7.902, 16.309], [7.532, 7.211, 11.872], [-0.236, 2.689, 17.607], [10.039, 5.821, 18.174], [1.169, 0.152, 12.654], [2.96, 8.272, 17.747], [5.709, 4.648, 10.254]]}, "run_times": ["melt and quench of 2 cells with the learned potential PET-MAD, 64 runs (156 atoms): 2,082 to 5,046 s each on 4 vCPUs (AMD EPYC, Intel Xeon).", "r²SCAN relaxation, 124 runs (156 atoms): 103 to 966 s each on 16 vCPUs (AMD EPYC, Intel Xeon).", "HSE06 single point, 4 runs (156 atoms): 426 to 676 s each on 16 vCPUs (AMD EPYC, Intel Xeon)."]}